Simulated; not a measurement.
{"what": "The passage of one Au atom through monolayer 1H-MoS₂ with no defect.", "series": ["Metals through monolayer 1H-MoS₂ with no defect (the metal changes)", "Au through monolayer 1H-MoS₂ with no defect, under biaxial tension (the strain changes)", "Au through openings in monolayer 1H-MoS₂ (the opening changes)", "Au through sheets with no defect (the sheet changes)"], "method": "Plane-wave PAW DFT in our DFT code, with a smooth cutoff about 450 eV, Gaussian smearing of 0.01 eV, a dipole correction and a search for lower electronic states at each minimum and top. Structures, and every value that names no other method, are from r²SCAN+rVV10 on Γ alone, at its own lattice constant. The values of HSE06+rVV10, rev-vdW-DF2, RPBE are single points at those structures, and not their own minima or saddles. HSE06's rVV10 has our DFT code's own fitted damping. RPBE has no dispersion. Each value under energies includes the change that r²SCAN+rVV10 gave on a Γ-centred 3×3 k-mesh. The periodic cell is neutral, with one guest, and the sheet free-standing, with no substrate, metal film or field. Energies are static, with no zero-point or thermal terms, and with collinear spin and no spin–orbit coupling.", "search": "The learned potential PET-MAD-S 1.6 proposed the structures: it dropped the atom on up to ten spots of each face (or of one, where they're alike) and put it at 16 random places in the sheet, all within 2.4 Å of the cell's middle, and relaxed 9 ways through, of which 2 had their minima relaxed in DFT. The minima and tops given here were then relaxed in r²SCAN+rVV10, with every atom free and the cell fixed, the tops by a climbing elastic band. The atom was also dropped on any of the usual sites that those lacked in r²SCAN+rVV10 itself. The path is the lowest over all those hops, which may be joined through copies by symmetry. Hops that looked far lower than the highest weren't climbed. No path was tried on which the atom stays behind in place of one of the sheet's, so a lower route may exist.", "lab_check": "The barriers are unchecked, as we found no measured one for a metal's passage through a known opening. Against related measurements, mostly on supported sheets or bulk crystals, r²SCAN+rVV10 missed two of our marks. Taking a top under the free atom's energy plus 0.3 eV as passable, it gave 4 of 5 reported outcomes (3 of them inferred with DFT's help), but not the only one that was blocked, Au at bilayer silica. For K on graphene it gave a binding 46% (0.46 eV) stronger, and a height just over 7% lower, than those on graphite, against marks of 25% and 7%. It met our marks on 6 bond lengths in graphene's holes (1.2% off on average; 4 are EXAFS fits of N-doped carbon powders) and on adatoms' sites and magnetism (5 of 6 right, but not Co's site).", "known_errors": "The search can miss a lower path or minimum. A second one, with other random starts and twice the effort, moved 5 of 58 random cases' barriers by over 0.1 eV: one down by 0.4 eV (53%), and four up by 8 to 14%. Another learned potential led DFT to a barrier over 0.1 eV lower in 2 of 27 (by 4 to 5%), and to such a deeper minimum in 1 of 28 (by 7% of its binding). Cells about twice as large moved 10 barriers by 0.05 eV on average (1.5% of their mean, but 45% of the smallest), and their binding energies by up to 7%, though the cases that depend most on the k-mesh weren't among them. In 4 cases VASP, on the same structures, differed by up to 0.02 eV in the barrier (at most 8%) and up to 0.13 eV in the binding energy (29% of that one).", "definitions": "A minimum counts if the guest has pulled none of the sheet's atoms from its place, or else only where no other was found. A landing is the lowest such one that an atom dropped from that side relaxed into, which can lie within the sheet, or at which the proposed paths stopped at over 2.1 Å from the middle on that side, if the way from there has the same top. A barrier is the path's top over that landing, so it leaves out the energy to get away again afterwards. The binding energy is the free atom's and the empty sheet's, less that of the deepest minimum that counts, which needn't lie on the path. A height is over the sheet's middle plane, as that lies about the atom. The solid metal is fcc Au.", "empty_sheet": {"cell": "Mo27S54", "unstrained_lattice_constant_A": 3.172, "faces_are_alike": true, "widest_straight_channel_radius_to_the_nuclei_A": 1.83, "cell_moment_muB": {"r²SCAN+rVV10": 0.0, "HSE06+rVV10": 0.0, "rev-vdW-DF2": 0.0, "RPBE": 0.0}, "highest_filled_and_lowest_empty_level_from_the_upper_vacuum_eV": {"r²SCAN+rVV10": [-6.17, -4.39], "HSE06+rVV10": [-6.45, -4.27]}}, "free_atom_moment_muB": {"r²SCAN+rVV10": 1.0, "HSE06+rVV10": 1.0, "rev-vdW-DF2": 1.0, "RPBE": 1.0}, "energies": {"barrier_from_above_eV": {"r²SCAN+rVV10": 6.14, "HSE06+rVV10": 5.64, "rev-vdW-DF2": 6.19, "RPBE": 6.89}, "binding_energy_eV": {"r²SCAN+rVV10": 1.04, "HSE06+rVV10": 0.8, "rev-vdW-DF2": 0.9, "RPBE": 0.33}, "top_over_the_free_atom_eV": {"r²SCAN+rVV10": 5.1, "HSE06+rVV10": 4.84, "rev-vdW-DF2": 5.29, "RPBE": 6.56}, "deepest_minimum_over_the_solid_metal_eV": {"r²SCAN+rVV10": 2.77}, "top_over_the_solid_metal_eV": {"r²SCAN+rVV10": 8.92}}, "agreement": {"barrier_from_above": "The 4 functionals span 1.25 eV (20% of r²SCAN+rVV10's value), and agree on the sign.", "binding_energy": "The 4 functionals span 0.71 eV (68% of r²SCAN+rVV10's value), and agree on the sign.", "top_over_the_free_atom": "The 4 functionals span 1.72 eV (34% of r²SCAN+rVV10's value), and agree on the sign."}, "rates": {"about": "log₁₀ of the passages a second of an atom at the upper landing, by Arrhenius's law with an assumed, and not calculated, attempt frequency of 10¹³ per second. It leaves out getting away on the far side, and the atom's leaving by easier ways.", "at_100_C": {"r²SCAN+rVV10": -69.9, "HSE06+rVV10": -63.2, "rev-vdW-DF2": -70.6, "RPBE": -80.1, "spread_in_decades": 16.9}, "at_400_C": {"r²SCAN+rVV10": -33.0, "HSE06+rVV10": -29.2, "rev-vdW-DF2": -33.3, "RPBE": -38.6, "spread_in_decades": 9.4}}, "landing_from_above": {"height_A": 3.84, "nearest_neighbours_A": {"S": [2.3]}, "guest_hirshfeld_moment_muB": 0.65, "guest_bader_charge_e": -0.06, "largest_move_of_a_sheet_atom_A": 0.03, "cell_moment_muB": {"r²SCAN+rVV10": 1.0, "HSE06+rVV10": 1.0, "rev-vdW-DF2": 1.0, "RPBE": 1.0}, "highest_filled_and_lowest_empty_level_from_the_upper_vacuum_eV": {"r²SCAN+rVV10": [-5.26, -4.49], "HSE06+rVV10": [-5.22, -4.34]}}, "top_of_the_path": {"height_A": -0.0, "nearest_neighbours_A": {"S": [2.36, 2.36], "Mo": [2.45, 2.62, 2.8, 3.01]}, "guest_hirshfeld_moment_muB": 0.07, "guest_bader_charge_e": -0.13, "sheet_bonds_opened": ["Mo–S from 2.40 to 4.34 Å", "Mo–S from 2.40 to 4.34 Å"], "sheet_bonds_made": ["Mo–S from 3.98 to 2.50 Å", "Mo–S from 3.98 to 2.50 Å"], "largest_move_of_a_sheet_atom_A": 1.58, "cell_moment_muB": {"r²SCAN+rVV10": 1.0, "HSE06+rVV10": 1.0, "rev-vdW-DF2": 1.0, "RPBE": 1.0}, "highest_filled_and_lowest_empty_level_from_the_upper_vacuum_eV": {"r²SCAN+rVV10": [-5.44, -4.96], "HSE06+rVV10": [-5.76, -4.84]}, "energy_of_bending_the_sheet_alone_eV": 7.8}, "path": {"about": "From above to below, in r²SCAN+rVV10, without the finer mesh. Energies count from the landing from above, and the images' include the smearing's entropy.", "steps": [{"minimum_eV": 0.0, "height_A": 3.84, "nearest_neighbours_A": {"S": [2.3]}}, {"hop": "climbed", "top_eV": 6.08, "images_height_A": [3.84, 3.4, 2.04, 1.24, -0.0, -1.15, -2.12, -3.43, -3.84], "images_eV": [0.0, 0.21, 2.5, 5.2, 6.08, 5.28, 2.24, 0.18, 0.0], "images_cell_moment_muB": [1.0, 1.0, 1.0, 1.0, 1.0, 1.0, 1.0, 1.0, 1.0]}, {"minimum_eV": 0.0, "height_A": -3.84, "nearest_neighbours_A": {"S": [2.3]}}], "higher_paths_tops_eV": [6.65]}, "structures": {"about": "Cartesian positions in Å, from r²SCAN+rVV10, of the guest and of 24 of the sheet's atoms about its way.", "cell": [[14.276, 8.242, 0.0], [-14.276, 8.242, 0.0], [0.0, 0.0, 17.0]], "empty": ["Mo 3.17 1.83 0.00", "Mo 0.00 1.83 0.00", "S 1.59 0.92 1.56", "S 1.59 0.92 -1.56", "S 0.00 3.66 1.56", "S 0.00 3.66 -1.56", "Mo -3.17 -3.66 0.00", "S -1.59 -4.58 1.56", "S -1.59 -4.58 -1.56", "Mo 0.00 -3.66 0.00", "S 1.59 -4.58 1.56", "S 1.59 -4.58 -1.56", "Mo -1.59 -0.92 0.00", "S 0.00 -1.83 1.56", "S 0.00 -1.83 -1.56", "Mo 1.59 -0.92 0.00", "S 3.17 -1.83 1.56", "S 3.17 -1.83 -1.56", "Mo -4.76 -0.92 0.00", "S -3.17 -1.83 1.56", "S -3.17 -1.83 -1.56", "Mo -3.17 1.83 0.00", "S -1.59 0.92 1.56", "S -1.59 0.92 -1.56"], "landing_from_above": ["Au -0.04 -1.89 3.83", "Mo 3.17 1.83 0.00", "Mo 0.00 1.83 0.00", "S 1.59 0.92 1.56", "S 1.59 0.92 -1.56", "S 0.00 3.66 1.56", "S 0.00 3.66 -1.56", "Mo -3.17 -3.66 0.00", "S -1.59 -4.58 1.56", "S -1.59 -4.58 -1.56", "Mo 0.00 -3.67 -0.01", "S 1.59 -4.58 1.56", "S 1.59 -4.58 -1.56", "Mo -1.59 -0.91 -0.01", "S 0.00 -1.83 1.53", "S 0.00 -1.83 -1.56", "Mo 1.59 -0.91 -0.01", "S 3.17 -1.83 1.56", "S 3.18 -1.83 -1.56", "Mo -4.76 -0.92 0.00", "S -3.17 -1.83 1.56", "S -3.18 -1.83 -1.56", "Mo -3.17 1.83 0.00", "S -1.59 0.92 1.56", "S -1.59 0.92 -1.56"], "top_of_the_path": ["Au -0.70 -1.03 0.00", "Mo 3.19 1.80 0.00", "Mo 0.03 1.90 0.00", "S 1.63 0.86 1.53", "S 1.63 0.86 -1.53", "S 0.00 3.70 1.57", "S 0.00 3.70 -1.57", "Mo -3.24 -3.62 0.00", "S -1.54 -4.45 1.53", "S -1.54 -4.45 -1.53", "Mo 0.19 -3.68 0.00", "S 1.73 -4.66 1.55", "S 1.73 -4.66 -1.55", "Mo -3.01 -0.24 0.00", "S 0.53 -2.03 1.75", "S 0.53 -2.03 -1.75", "Mo 1.92 -1.05 0.00", "S 3.44 -1.92 1.59", "S 3.44 -1.92 -1.59", "Mo -5.24 -1.19 0.00", "S -3.55 -1.90 1.62", "S -3.55 -1.90 -1.62", "Mo -3.13 2.22 0.00", "S -1.65 1.06 1.57", "S -1.65 1.06 -1.57"]}, "run_times": ["relaxation with r²SCAN+rVV10 in our DFT code (3 atoms): 6 s on 8 vCPUs (AMD EPYC).", "starting structures, relaxed by the learned potential PET-MAD-S 1.6 (81 atoms): 48 s on 4 vCPUs (AMD EPYC).", "r²SCAN+rVV10 relaxations in our DFT code, with searches for lower electronic states, 7 runs (81 to 82 atoms): 88 to 249 s each on 16 vCPUs (AMD EPYC).", "a search for resting places and paths, by the learned potential PET-MAD-S 1.6 (82 atoms): 1,128 s on 8 vCPUs (AMD EPYC).", "r²SCAN+rVV10 climbing elastic band in our DFT code, with a search for lower electronic states at its top, 2 runs (82 atoms): 1,194 to 1,399 s each on 16 vCPUs (AMD EPYC).", "single points in our DFT code, with searches for lower electronic states, by r²SCAN+rVV10, rev-vdW-DF2, RPBE, 4 runs (1 to 82 atoms): 32 to 516 s each on 16 vCPUs (AMD EPYC).", "HSE06+rVV10 single point in our DFT code, started from r²SCAN+rVV10's, with searches for lower electronic states, 4 runs (1 to 82 atoms): 14 to 47 s each on one H200.", "single points in our DFT code, with searches for lower electronic states, by r²SCAN+rVV10 (81 atoms): 157 s on 16 vCPUs (AMD EPYC).", "r²SCAN+rVV10 relaxation of the solid metal in our DFT code (1 atoms): 7 s on 8 vCPUs (AMD EPYC)."]}